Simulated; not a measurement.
{"formula": "KLi2UCl6", "space_group": "C2/c", "property": "orbital make-up of the electronic states", "method": {"name": "r²SCAN+U (U = 1 eV on uranium), with Löwdin's projections of the states", "program": "dft", "known_error": "We haven't tested it with a U on an f shell, and without a U another choice of orbitals often changes a share by 10 to 60% of itself, and typically moves a centre by 0.1 eV, or by 0.3 for an early metal's d and 0.7 for a metal's p."}, "notes": ["The DFT code projects the states on free atoms' orbitals, made orthogonal by Löwdin's method, and our own script averages over energy, so counts and shares are approximate.", "A shell's centre is the mean energy of the middle 80% of its filled states, over all its element's atoms, and its marks are the means around their 10% and 90% points. Its count includes its share of the bonds, so a formally empty shell has one too.", "Energies are from the valence-band top, and states are counted down to −12 eV, or −17 for K 3p, U 6d and Cl 3p. A shell may have gaps between its marks, so its centre is a mean and needn't be a level. Weight in a distant band can pull a mark far out, and the centre too.", "The U lowers the filled states of the shell that it acts on and raises the empty ones, so these figures depend on its size.", "In reality the 5f states of U are much changed by spin–orbit coupling and by correlation, which are left out, so their figures are only a rough guide.", "The shares of the highest filled and the lowest empty state are means over any states that are degenerate with them. Those within 0.3 eV can differ, since a flatter band nearby can outweigh that state.", "The rest of the states lies in shells that aren't named, such as most elements' outer s, or in no orbital, as between the atoms. Most metals' empty p shells aren't projected on, so their neighbours' counts and shares take in part of that weight.", "The d shell of U is wide enough to take in part of the neighbours' states, so its weight in the filled states can be too high.", "The remaining notes are on the crystal's structure and ground state.", "The ground state's moments on uranium are the spins alone, without the orbital moments that spin–orbit coupling brings. The real moments on uranium, and their order, may be quite different, or they may vanish.", "In our tests on UO₂, CeO₂ and CeF₃, the gap in r²SCAN+U was about 1 to 3 eV too narrow (against the measured gaps in Chen and Kaltsoyannis, J. Phys. Chem. C 126, 11426, 2022; Lukens et al., Chemical Science, 2023; and Itoh et al., Journal of Luminescence, 2009).", "With spin–orbit coupling a gap in r²SCAN+U is usually too narrow, so it needn't be nearer the real one than the gap without.", "r²SCAN+U can choose the wrong magnetic order, or give one to a crystal that really has none."], "caution": "The crystal's structure or ground state is in some doubt; see the notes after the results.", "values": {"filled_shells": {"K 3p": {"electrons_per_atom": 6.0, "centre_eV": -14.05, "lower_mark_eV": -14.1, "upper_mark_eV": -14.0}, "U 6d": {"electrons_per_atom": 1.6, "centre_eV": null, "lower_mark_eV": null, "upper_mark_eV": -3.9}, "U 5f": {"electrons_per_atom": 3.2, "centre_eV": -0.08, "lower_mark_eV": -2.1, "upper_mark_eV": 0.0}, "Cl 3p": {"electrons_per_atom": 5.6, "centre_eV": -4.02, "lower_mark_eV": -4.9, "upper_mark_eV": -3.4}}, "shares_within_0.3_eV_of_the_valence_band_top_percent": {"U 5f": 96, "Cl 3p": 4, "the rest": 1}, "shares_within_0.3_eV_of_the_conduction_band_bottom_percent": {"U 5f": 83, "U 6d": 9, "Cl 3p": 4, "the rest": 4}, "shares_of_the_highest_filled_state_percent": {"U 5f": 95, "Cl 3p": 5}, "shares_of_the_lowest_empty_state_percent": {"U 5f": 85, "U 6d": 8, "Cl 3p": 3, "the rest": 4}, "other_spins_edge_below_the_valence_band_top_eV": 3.07, "other_spins_edge_above_the_conduction_band_bottom_eV": 0.39, "top_and_bottom_have_opposite_spins": false}, "structure": {"cell": {"a": 14.06, "b": 12.431, "c": 7.858, "beta": 114.87}, "sites": [["K", "4e", 0, 0.0939, 0.25], ["Li", "8f", 0.2017, 0.4292, 0.1403], ["U", "4e", 0, 0.7229, 0.25], ["Cl", "8f", 0.1035, 0.2768, 0.1346], ["Cl", "8f", 0.1164, 0.1081, 0.6926], ["Cl", "8f", 0.1529, 0.4336, 0.8047]], "relaxed_in": "r²SCAN+U (U = 1 eV on uranium)", "starting_structure": "a calculated one from the Alexandria database"}, "ground_state": {"method": "r²SCAN+U", "program": "dft", "energy_above_hull_meV_per_atom": 68, "magnetic_order": "ferromagnetic", "kind_of_order_is_decided_in_this_method": false}, "notes_on_the_results": {"notes": ["Part of U 6d lies far down, among the s bands, which pull its lower mark down to −16.2 eV, and can pull its centre too, which comes out at −6.55 eV, so neither is given as a value.", "The highest energy at which K 3p holds most of the states is −13.95 eV, and the next band begins 8.60 eV above that.", "The remaining notes are on the crystal's structure and ground state.", "The magnetic order is undecided, since the lowest states are too close to rank with confidence.", "The electrons with a U may settle in several states, and this is the lowest that a search found in this cell."]}, "run_times": {"this_property": ["r²SCAN+U single point with density of states (20 atoms, 36 k-points, 392-point k-mesh for the density of states, spin-polarised): 3.5 min on 16 vCPUs (Intel Xeon)."]}}